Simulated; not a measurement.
{"formula": "C15H10BrClO3", "space_group": "P-1", "property": "band gap", "method": {"name": "HSE06, without phonons or spin–orbit coupling, but for the values that name the coupling", "program": "dft", "known_error": "In our tests on crystals of molecules or rare-gas atoms, HSE06's gap was 2 to 4.6 eV narrower than our G₀W₀'s and 3.8 narrower than one measured band gap, though 0.3 above one edge of absorption."}, "notes": ["Coordinates of k are in the reciprocal axes of the conventional cell."], "values": {"band_gap_eV": 4.13, "gap_type": "indirect", "valence_top_at": "zone-boundary point k = (−0.5, 0.5, 0.5)", "conduction_bottom_at": "zone-boundary point k = (0.5, 0, −0.5)", "least_direct_gap_eV": 4.17, "least_direct_gap_at": "zone-boundary point k = (0.5, 0, −0.5)", "band_gap_with_spin_orbit_eV": 4.13}, "structure": {"cell": {"a": 6.609, "b": 9.875, "c": 10.647, "alpha": 90.85, "beta": 107.23, "gamma": 92.78}, "sites": [["C", "2i", 0.0056, 0.4566, 0.1757], ["C", "2i", 0.021, 0.0787, 0.6854], ["C", "2i", 0.0468, 0.7629, 1.001], ["C", "2i", 0.082, 0.2576, 0.4978], ["C", "2i", 0.0927, 0.7359, 0.4551], ["C", "2i", 0.1258, 0.8244, 0.3621], ["C", "2i", 0.1461, 0.2638, 0.0966], ["C", "2i", 0.1734, 0.374, 0.1847], ["C", "2i", 0.1868, 0.568, 0.9216], ["C", "2i", 0.1982, 0.0702, 0.64], ["C", "2i", 0.2088, 0.677, 0.0093], ["C", "2i", 0.2263, 0.1598, 0.5452], ["C", "2i", 0.3146, 0.1679, 0.1044], ["C", "2i", 0.3308, 0.8745, 0.7941], ["C", "2i", 0.3607, 0.9702, 0.6898], ["H", "2i", -0.0061, 0.0096, 0.7578], ["H", "2i", 0.0242, 0.5421, 0.2441], ["H", "2i", 0.0675, 0.8509, 0.066], ["H", "2i", 0.103, 0.3279, 0.425], ["H", "2i", 0.1817, 0.8136, 0.7581], ["H", "2i", 0.265, 0.8194, 0.329], ["H", "2i", 0.3165, 0.503, 0.9286], ["H", "2i", 0.3241, 0.3936, 0.2597], ["H", "2i", 0.3613, 0.1503, 0.5082], ["H", "2i", 0.3313, 0.9327, 0.8825], ["O", "2i", 0.284, 0.0566, 0.0505], ["O", "2i", 0.4838, 0.0355, 0.3485], ["O", "2i", 0.4939, 0.7808, 0.8229], ["Br", "2i", 0.4691, 0.711, 0.1446], ["Cl", "2i", 0.2757, 0.6142, 0.5157]], "relaxed_in": "r²SCAN+rVV10", "starting_structure": "a measured one from the Crystallography Open Database"}, "ground_state": {"method": "r²SCAN+rVV10", "program": "dft", "energy_above_hull_meV_per_atom": 251, "band_gap_eV": 3.19, "magnetic_order": "none"}, "notes_on_the_results": {"notes": ["Spin–orbit coupling doesn't change the gap in r²SCAN on this structure, and so is taken not to change HSE06's."]}, "run_times": {"this_property": ["HSE06 single point with band energies (60 atoms, 12 k-points, bands at 7 k-points): 56 s on 32 vCPUs (Intel Xeon).", "r²SCAN single point, 2 runs (60 atoms): 15 s (16 k-points) and 35 s (60 k-points) on 16 vCPUs (Intel Xeon).", "r²SCAN single point with band energies, 3 runs (60 atoms, 16 k-points): from 12 s (bands at 15 k-points) to 24 s (bands at 66 k-points) on 16 vCPUs, summing to 57 s.", "r²SCAN+SOC single point with band energies (60 atoms, 16 k-points, with a search for the band edges over many further k-points): 84 s on 16 vCPUs (Intel Xeon).", "Together these used 81 vCPU-minutes.", "Of these, the runs added for a study of the band edges with spin–orbit coupling (methods run: r²SCAN, r²SCAN+SOC) used 51 vCPU-minutes.", "A calculation may also rest on runs that weren't added for it."]}}